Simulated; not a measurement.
{"formula": "Na3Fe2O6", "space_group": "C2", "property": "magnetic ground state among collinear orders", "method": {"name": "r²SCAN+U (U = 2.5 eV on Fe)", "program": "dft", "known_error": "On oxides and halides with a U in our tests, it told rightly whether a magnet has a net moment or is an antiferromagnet in 158 of 184, missed measured ordered moments by 0.3 μB on average, and gave an order to 10 of 11 that really have none. Its competing phases and elements may have used any of our builds. Put on one zero, their energies agreed within 0.13 meV per atom in nine of ten, but about one magnetic run in fifty ended in another state."}, "notes": ["The moments are spins alone, and a site's is that within a sphere whose radius is about 0.4 of its atom's shortest bond.", "A label such as Fe1 counts that element's sites, in the structure's order.", "In our tests on oxides, the gap in r²SCAN with a U missed measured ones by 0.5 eV on average, and was about as often too wide as too narrow."], "caution": "Some of these results are doubtful; see the notes after them.", "structure": {"cell": {"a": 5.138, "b": 8.982, "c": 5.736, "beta": 108.46}, "sites": [["Na", "2a", 0, 0, 0], ["Na", "2a", 0, 0.3423, 0], ["Na", "2b", 0, 0.8427, 0.5], ["Fe", "2b", 0, 0.1734, 0.5], ["Fe", "2b", 0, 0.5111, 0.5], ["O", "4c", 0.1885, 0.3585, 0.694], ["O", "4c", 0.2252, 0.5334, 0.3029], ["O", "4c", 0.2312, 0.1556, 0.3113]], "relaxed_in": "r²SCAN+U (U = 2.5 eV on Fe)", "starting_structure": "a calculated one from the Open Quantum Materials Database"}, "values": {"magnetic_order": "antiferromagnetic", "kind_of_order_is_decided_in_this_method": true, "net_moment_μB_per_formula_unit": 0.0, "site_moments_μB": {"Fe1": [3.32, -3.32], "Fe2": [2.75, -2.75], "O1": [0.06, -0.06], "O2": [0.05, -0.05]}, "list_of_orders": [{"order": "the ground state's order (spins opposed in all of the Fe1–Fe2 pairs at 2.96 Å, none at 3.03 Å, none at 5.70 Å and all of the Fe1–Fe1 pairs at 5.75 Å)", "energy_meV_per_magnetic_atom": -48}, {"order": "spins opposed in all of the Fe1–Fe2 pairs at 2.96 Å, none at 3.03 Å, all at 5.70 Å and none of the Fe1–Fe1 pairs at 5.75 Å", "energy_meV_per_magnetic_atom": -48}, {"order": "spins opposed in all of the Fe1–Fe2 pairs at 2.96 Å, all at 3.03 Å, none at 5.70 Å and all of the Fe1–Fe1 pairs at 5.75 Å", "energy_meV_per_magnetic_atom": -39}, {"order": "parallel spins", "energy_meV_per_magnetic_atom": 0}]}, "ground_state": {"method": "r²SCAN+U", "program": "dft", "energy_above_hull_meV_per_atom": 78}, "notes_on_the_results": {"notes": ["By their coarse meshes of k-points, the list's energies can be several meV off.", "Spins are opposed in all of the Fe1–Fe2 pairs at 2.95 Å and in none at 3.03 Å.", "This is the lowest state found from 18 collinear starts. The list's distances and energies, per Fe, are from rougher runs with fewer k-points, on the structure relaxed from parallel spins. With the two compared states relaxed and with the full k-points, this state lies 50 meV per Fe below parallel spins. The list leaves out further states, from −39 up.", "The electrons with a U may settle in several states, and this is the lowest that a search found in this cell."]}}